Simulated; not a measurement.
{"material": "WN on GaAs(001)", "family": "metallic compounds on III–V and II–VI semiconductors", "design": {"semiconductor": "GaAs", "face": "(001)", "contact": "WN"}, "name": "WN on GaAs(001)", "semiconductor": "GaAs", "semiconductor_face": "(001)", "contact": "WN", "contact_structure": "WC type", "contact_space_group": "P-6m2", "spin": "none, so any magnetic order is left out", "terminating_element": null, "segregated_element": null, "method": "Periodic cells of alternating semiconductor and contact, each with two interfaces and its own orientation of the contact, which takes the strain. The learned potential PET-MAD chose each cell's endings and arrangement. Our DFT code then relaxed all but the semiconductor's middle in r²SCAN (PAW, 480 eV). A barrier joins r²SCAN's Fermi level to the bulk's HSE06 band edges through the electrostatic potential in that middle, with spin–orbit coupling in the valence edge. It and the interface energy are means of the cell's two interfaces. The interface energy is against the bulk semiconductor and the strained contact, whose strain energy is the learned potential's, at the chemical potentials given, which are in the middle of any range that is left free, and against the pure element for any added atoms. That with no reservoir has each cell at the potentials that favour it least, of those that the two crystals allow. A relaxation has settled once its forces are under 0.12 eV/Å and the next step promises under 0.03 eV, or once they are under 0.35 eV/Å and two steps have gained under 0.03 eV.", "check_against_measurements": {"summary": "This method failed its comparison with measurements on such contacts. Against 47 published barriers of cleanly laid contacts on III–V crystals, nearly all pure metals and two on an antimony-covered face, it was 0.30 eV off (root mean square), and 0.19 eV too low on average. The difference between two contacts on one crystal was 0.22 eV off, which is worse than the 0.17 eV of predicting none, though the difference between two semiconductors under one metal did beat that. These compounds, the ordered alloys and interface energies are unchecked. So these values are this method's, and aren't known to be a real contact's.", "properties": {}}, "notes": ["arsenic's chemical potential is against its layers as r²SCAN relaxed them, which lie much further apart than in grey arsenic", "every interface is clean and at 0 K; the search lets the outer 3 to 4 Å of each crystal mix, which for a reactive metal can take up most or all of the contact, as that may be only 11 Å thick", "the search is short and can miss the lowest arrangement, and the barriers have no image lowering or band bending", "the k-mesh is shifted to leave out the zone's centre, so states at a band's very edge aren't sampled; a negative barrier means that the Fermi level lies in the band, and its size is rough", "VASP supplied the band edges' small steps from the k-mesh to the true extrema, and the spin–orbit shift"], "caution": "Some of these results are doubtful; see the notes after them.", "electron_barrier_eV": 0.38, "hole_barrier_eV": 0.85, "hse06_band_gap_eV": 1.23, "interface_energy_J_per_m2": -0.92, "interface_energy_with_no_reservoir_J_per_m2": -0.51, "values_are": "means over the cells", "cells_without_a_result": 0, "barrier_standard_error_eV": 0.14, "barrier_standard_error_is": "from the 0.14 eV by which such a contact's cells usually scatter", "chemical_potentials_against_the_elements_eV": {"Ga": -0.45, "As": -0.45, "W": -0.16, "N": -0.16}, "cells": [{"contact_face": "(0001)", "contact_strains_percent": [-0.5, -4.3], "area_angstrom2": 80.4, "formula": "As35Ga40N60W48", "electron_barrier_eV": 0.38, "hole_barrier_eV": 0.85, "interface_energy_J_per_m2": -0.92, "k_mesh": [6, 2, 1], "largest_force_eV_per_angstrom": 0.115, "relaxation_settled": true, "thickest_mixed_layer_angstrom": 0.0, "contact_atoms": 108, "contact_atoms_over_3.6_angstrom_from_the_semiconductors": 62, "structure_from_the_learned_potential": {"lattice_angstrom": [[4.01, 4.01, 0.0], [-12.029, 8.019, 0.0], [-4.659, 2.693, 34.41]], "species": ["N", "N", "N", "N", "N", "N", "N", "N", "N", "N", "N", "N", "W", "W", "W", "W", "W", "W", "W", "W", "W", "W", "W", "W", "N", "N", "N", "N", "N", "N", "N", "N", "N", "N", "N", "N", "Ga", "Ga", "Ga", "Ga", "Ga", "As", "As", "As", "As", "As", "Ga", "Ga", "Ga", "Ga", "Ga", "As", "As", "As", "As", "As", "Ga", "Ga", "Ga", "Ga", "Ga", "As", "As", "As", "As", "As", "Ga", "Ga", "Ga", "Ga", "Ga", "As", "As", "As", "As", "As", "Ga", "Ga", "Ga", "Ga", "Ga", "As", "As", "As", "As", "As", "Ga", "Ga", "Ga", "Ga", "Ga", "As", "As", "As", "As", "As", "Ga", "Ga", "Ga", "Ga", "Ga", "As", "As", "As", "As", "As", "Ga", "Ga", "Ga", "Ga", "Ga", "N", "N", "N", "N", "N", "N", "N", "N", "N", "N", "N", "N", "W", "W", "W", "W", "W", "W", "W", "W", "W", "W", "W", "W", "N", "N", "N", "N", "N", "N", "N", "N", "N", "N", "N", "N", "W", "W", "W", "W", "W", "W", "W", "W", "W", "W", "W", "W", "N", "N", "N", "N", "N", "N", "N", "N", "N", "N", "N", "N", "W", "W", "W", "W", "W", "W", "W", "W", "W", "W", "W", "W"], "cartesian_positions_angstrom": [[-8.7, 8.658, -14.325], [-0.013, 3.987, -14.309], [2.662, 3.345, -14.303], [-5.39, 5.344, -14.303], [0.626, 1.314, -14.299], [-6.032, 8.009, -14.298], [-2.705, 4.66, -14.295], [-0.688, 6.68, -14.278], [-3.368, 7.351, -14.272], [-2.045, 2.006, -14.253], [-6.706, 10.693, -14.249], [-8.058, 5.996, -14.247], [-9.827, 9.788, -12.929], [-1.134, 5.106, -12.862], [-3.825, 5.794, -12.848], [-6.507, 6.466, -12.845], [-7.164, 9.12, -12.831], [-1.817, 7.794, -12.827], [1.524, 4.434, -12.811], [-0.462, 2.452, -12.806], [-9.151, 7.126, -12.778], [-3.161, 3.123, -12.755], [-4.475, 8.453, -12.75], [-7.818, 11.799, -12.747], [-6.049, 7.993, -11.613], [-0.022, 3.999, -11.61], [2.638, 3.259, -11.591], [-5.376, 5.366, -11.588], [-8.74, 8.725, -11.589], [-2.688, 4.724, -11.582], [-3.334, 7.283, -11.551], [-6.691, 10.632, -11.539], [-2.022, 1.977, -11.539], [0.697, 1.36, -11.548], [-0.731, 6.64, -11.545], [-8.049, 5.984, -11.381], [-2.122, 6.159, -10.175], [-9.949, 9.872, -10.159], [-6.344, 5.962, -10.001], [-5.709, 10.059, -9.974], [-2.002, 1.995, -9.666], [-6.011, 8.005, -8.588], [-1.976, 4.127, -8.537], [1.983, 3.882, -8.519], [-9.938, 8.022, -8.5], [-2.091, 8.004, -8.502], [-4.021, 4.024, -7.137], [-12.012, 7.998, -7.126], [-7.97, 8.056, -7.078], [-4.051, 7.978, -7.074], [-0.004, 4.008, -7.055], [0.0, 1.98, -5.683], [-8.02, 6.012, -5.693], [-8.005, 10.036, -5.663], [-0.0, 6.035, -5.686], [-4.022, 5.992, -5.666], [-6.015, 10.024, -4.253], [-2.005, 6.015, -4.253], [-6.015, 6.015, -4.253], [2.005, 2.005, -4.253], [-2.005, 2.005, -4.253], [-10.024, 8.019, -2.835], [-6.015, 4.01, -2.835], [-6.015, 8.019, -2.835], [2.005, 4.01, -2.835], [-2.005, 4.01, -2.835], [-4.01, 8.019, -1.418], [0.0, 4.01, -1.418], [-4.01, 4.01, -1.418], [-8.019, 8.019, -1.418], [0.0, 0.0, -1.418], [-8.019, 6.015, 0.0], [0.0, 6.015, 0.0], [-4.01, 6.015, 0.0], [-8.019, 10.024, 0.0], [0.0, 2.005, 0.0], [-2.005, 6.015, 1.418], [2.005, 2.005, 1.418], [-2.005, 2.005, 1.418], [-6.015, 6.015, 1.418], [-6.015, 10.024, 1.418], [-2.005, 8.019, 2.835], [2.005, 4.01, 2.835], [-2.005, 4.01, 2.835], [-6.015, 8.019, 2.835], [-10.024, 8.019, 2.835], [0.0, 4.01, 4.253], [-8.019, 8.019, 4.253], [0.0, 0.0, 4.253], [-4.01, 4.01, 4.253], [-4.01, 8.019, 4.253], [0.019, 6.015, 5.682], [-8.02, 10.025, 5.692], [-0.017, 1.99, 5.662], [-4.034, 6.015, 5.685], [-8.002, 6.027, 5.665], [-2.008, 6.023, 7.056], [-5.976, 10.069, 7.075], [-10.065, 9.979, 7.076], [-1.99, 1.994, 7.125], [-6.034, 6.029, 7.135], [1.998, 3.927, 8.5], [-6.009, 8.107, 8.503], [-1.883, 4.036, 8.522], [-2.128, 7.997, 8.538], [-10.014, 8.02, 8.588], [-4.007, 4.009, 9.666], [-8.057, 11.719, 9.975], [-7.975, 8.351, 10.004], [0.15, 3.934, 10.156], [-4.165, 8.139, 10.174], [-7.994, 10.05, 11.379], [0.64, 5.314, 11.546], [-4.638, 6.742, 11.546], [-3.988, 4.024, 11.539], [-0.612, 0.67, 11.54], [-5.282, 9.344, 11.552], [1.294, 2.719, 11.587], [-6.733, 4.69, 11.585], [-7.375, 7.375, 11.589], [-1.258, 3.371, 11.589], [-2.0, 6.035, 11.609], [-10.001, 8.049, 11.612], [-1.782, 1.798, 12.748], [-6.456, 10.485, 12.752], [-5.135, 5.161, 12.758], [2.89, 3.131, 12.778], [-0.454, 6.472, 12.805], [-2.435, 4.485, 12.81], [-5.796, 7.826, 12.828], [0.897, 1.144, 12.834], [-8.478, 8.505, 12.847], [-7.806, 5.824, 12.852], [-3.108, 7.145, 12.865], [0.23, 3.806, 12.928], [-8.007, 10.056, 14.248], [-0.676, 0.682, 14.252], [-4.018, 4.043, 14.254], [-5.354, 9.374, 14.277], [-4.681, 6.694, 14.282], [-6.673, 4.703, 14.302], [0.683, 5.382, 14.297], [-10.022, 8.029, 14.304], [-7.357, 7.387, 14.306], [-1.346, 3.343, 14.304], [-1.989, 6.02, 14.311], [1.359, 2.677, 14.326], [-5.798, 7.827, 15.742], [-3.136, 7.155, 15.753], [-7.812, 5.819, 15.757], [-5.126, 5.153, 15.728], [-2.475, 4.469, 15.724], [0.212, 3.818, 15.77], [2.905, 3.152, 15.739], [-0.444, 6.504, 15.742], [-1.788, 1.802, 15.726], [0.869, 1.129, 15.741], [-8.469, 8.51, 15.753], [-6.479, 10.486, 15.721], [-5.353, 9.372, 17.205], [-6.69, 4.695, 17.204], [-7.356, 7.367, 17.211], [-4.682, 6.699, 17.216], [-2.009, 6.028, 17.196], [0.662, 5.363, 17.206], [-0.675, 0.683, 17.201], [-4.017, 4.029, 17.205], [-1.339, 3.355, 17.203], [1.336, 2.685, 17.216], [-8.025, 10.041, 17.216], [-10.028, 8.033, 17.199], [-5.809, 7.825, 18.661], [-3.122, 7.165, 18.676], [-7.815, 5.806, 18.691], [-5.159, 5.134, 18.669], [-2.471, 4.482, 18.636], [0.219, 3.822, 18.677], [2.887, 3.148, 18.689], [-0.458, 6.476, 18.686], [-1.807, 1.785, 18.672], [0.857, 1.132, 18.657], [-8.482, 8.49, 18.668], [-6.48, 10.49, 18.66]]}, "structure_relaxed_in_r2scan": {"lattice_angstrom": [[4.01, 4.01, 0.0], [-12.029, 8.019, 0.0], [-4.646, 2.709, 34.385]], "species": ["N", "N", "N", "N", "N", "N", "N", "N", "N", "N", "N", "N", "W", "W", "W", "W", "W", "W", "W", "W", "W", "W", "W", "W", "N", "N", "N", "N", "N", "N", "N", "N", "N", "N", "N", "N", "Ga", "Ga", "Ga", "Ga", "Ga", "As", "As", "As", "As", "As", "Ga", "Ga", "Ga", "Ga", "Ga", "As", "As", "As", "As", "As", "Ga", "Ga", "Ga", "Ga", "Ga", "As", "As", "As", "As", "As", "Ga", "Ga", "Ga", "Ga", "Ga", "As", "As", "As", "As", "As", "Ga", "Ga", "Ga", "Ga", "Ga", "As", "As", "As", "As", "As", "Ga", "Ga", "Ga", "Ga", "Ga", "As", "As", "As", "As", "As", "Ga", "Ga", "Ga", "Ga", "Ga", "As", "As", "As", "As", "As", "Ga", "Ga", "Ga", "Ga", "Ga", "N", "N", "N", "N", "N", "N", "N", "N", "N", "N", "N", "N", "W", "W", "W", "W", "W", "W", "W", "W", "W", "W", "W", "W", "N", "N", "N", "N", "N", "N", "N", "N", "N", "N", "N", "N", "W", "W", "W", "W", "W", "W", "W", "W", "W", "W", "W", "W", "N", "N", "N", "N", "N", "N", "N", "N", "N", "N", "N", "N", "W", "W", "W", "W", "W", "W", "W", "W", "W", "W", "W", "W"], "cartesian_positions_angstrom": [[-8.702, 8.645, -14.254], [-0.012, 3.987, -14.262], [2.68, 3.348, -14.213], [-5.392, 5.342, -14.243], [0.628, 1.304, -14.236], [-6.026, 8.003, -14.22], [-2.707, 4.651, -14.221], [-0.675, 6.684, -14.197], [-3.368, 7.354, -14.216], [-2.043, 1.994, -14.183], [-6.705, 10.688, -14.191], [-8.058, 5.986, -14.156], [-9.822, 9.783, -12.9], [-1.123, 5.093, -12.834], [-3.823, 5.785, -12.818], [-6.497, 6.462, -12.801], [-7.156, 9.114, -12.784], [-1.81, 7.795, -12.782], [1.531, 4.429, -12.764], [-0.456, 2.445, -12.775], [-9.152, 7.123, -12.748], [-3.161, 3.125, -12.702], [-4.472, 8.443, -12.7], [-7.819, 11.792, -12.705], [-6.048, 7.992, -11.558], [-0.021, 3.992, -11.573], [2.64, 3.263, -11.543], [-5.362, 5.354, -11.533], [-8.734, 8.72, -11.546], [-2.682, 4.727, -11.542], [-3.33, 7.271, -11.502], [-6.7, 10.632, -11.488], [-2.014, 1.975, -11.498], [0.694, 1.352, -11.509], [-0.732, 6.63, -11.495], [-8.06, 5.979, -11.323], [-2.132, 6.153, -10.155], [-9.926, 9.871, -10.163], [-6.328, 5.99, -9.985], [-5.705, 10.069, -9.946], [-2.01, 1.995, -9.634], [-6.012, 8.017, -8.577], [-1.984, 4.135, -8.52], [1.98, 3.874, -8.511], [-9.945, 8.036, -8.494], [-2.084, 8.018, -8.503], [-4.028, 4.031, -7.123], [-12.02, 8.004, -7.118], [-7.973, 8.057, -7.067], [-4.045, 7.987, -7.07], [-0.002, 4.012, -7.048], [-0.001, 1.985, -5.675], [-8.021, 6.016, -5.682], [-8.006, 10.044, -5.656], [-0.001, 6.039, -5.677], [-4.02, 6.0, -5.658], [-6.015, 10.024, -4.253], [-2.005, 6.015, -4.253], [-6.015, 6.015, -4.253], [2.005, 2.005, -4.253], [-2.005, 2.005, -4.253], [-10.024, 8.019, -2.835], [-6.015, 4.01, -2.835], [-6.015, 8.019, -2.835], [2.005, 4.01, -2.835], [-2.005, 4.01, -2.835], [-4.01, 8.019, -1.418], [0.0, 4.01, -1.418], [-4.01, 4.01, -1.418], [-8.019, 8.019, -1.418], [0.0, 0.0, -1.418], [-8.019, 6.015, 0.0], [0.0, 6.015, 0.0], [-4.01, 6.015, 0.0], [-8.019, 10.024, 0.0], [0.0, 2.005, 0.0], [-2.005, 6.015, 1.418], [2.005, 2.005, 1.418], [-2.005, 2.005, 1.418], [-6.015, 6.015, 1.418], [-6.015, 10.024, 1.418], [-2.005, 8.019, 2.835], [2.005, 4.01, 2.835], [-2.005, 4.01, 2.835], [-6.015, 8.019, 2.835], [-10.024, 8.019, 2.835], [0.0, 4.01, 4.253], [-8.019, 8.019, 4.253], [0.0, 0.0, 4.253], [-4.01, 4.01, 4.253], [-4.01, 8.019, 4.253], [0.019, 6.015, 5.676], [-8.022, 10.026, 5.683], [-0.02, 1.992, 5.658], [-4.035, 6.016, 5.678], [-8.006, 6.026, 5.659], [-2.008, 6.018, 7.049], [-5.984, 10.064, 7.072], [-10.062, 9.981, 7.069], [-1.991, 1.994, 7.12], [-6.038, 6.033, 7.123], [1.987, 3.931, 8.499], [-6.013, 8.101, 8.503], [-1.872, 4.034, 8.512], [-2.134, 8.0, 8.521], [-10.024, 8.02, 8.58], [-4.005, 4.021, 9.633], [-8.064, 11.721, 9.955], [-7.994, 8.332, 9.983], [0.146, 3.911, 10.165], [-4.154, 8.148, 10.158], [-7.997, 10.064, 11.334], [0.642, 5.324, 11.509], [-4.641, 6.75, 11.499], [-3.996, 4.029, 11.497], [-0.622, 0.683, 11.495], [-5.286, 9.348, 11.51], [1.29, 2.721, 11.55], [-6.746, 4.691, 11.55], [-7.376, 7.369, 11.538], [-1.27, 3.378, 11.546], [-2.003, 6.041, 11.574], [-10.017, 8.049, 11.569], [-1.782, 1.809, 12.708], [-6.452, 10.486, 12.721], [-5.142, 5.168, 12.713], [2.886, 3.134, 12.751], [-0.45, 6.479, 12.772], [-2.44, 4.486, 12.762], [-5.803, 7.829, 12.782], [0.897, 1.145, 12.793], [-8.486, 8.507, 12.801], [-7.807, 5.828, 12.825], [-3.104, 7.142, 12.836], [0.228, 3.811, 12.904], [-8.013, 10.056, 14.191], [-0.674, 0.686, 14.19], [-4.017, 4.053, 14.184], [-5.369, 9.386, 14.222], [-4.693, 6.697, 14.214], [-6.672, 4.718, 14.238], [0.688, 5.399, 14.225], [-10.025, 8.035, 14.235], [-7.357, 7.395, 14.236], [-1.355, 3.35, 14.229], [-1.994, 6.028, 14.249], [1.36, 2.689, 14.252], [-5.79, 7.814, 15.688], [-3.13, 7.155, 15.729], [-7.796, 5.804, 15.736], [-5.102, 5.142, 15.693], [-2.458, 4.444, 15.678], [0.229, 3.792, 15.781], [2.903, 3.109, 15.726], [-0.431, 6.497, 15.71], [-1.776, 1.805, 15.664], [0.899, 1.134, 15.688], [-8.443, 8.514, 15.707], [-6.473, 10.469, 15.719], [-5.338, 9.352, 17.176], [-6.677, 4.69, 17.207], [-7.348, 7.368, 17.166], [-4.651, 6.697, 17.197], [-2.003, 6.004, 17.131], [0.681, 5.36, 17.194], [-0.668, 0.677, 17.117], [-4.016, 4.017, 17.183], [-1.317, 3.358, 17.212], [1.349, 2.672, 17.204], [-7.999, 10.037, 17.217], [-10.019, 8.029, 17.211], [-5.795, 7.845, 18.64], [-3.053, 7.134, 18.683], [-7.805, 5.801, 18.726], [-5.127, 5.118, 18.669], [-2.447, 4.51, 18.637], [0.254, 3.808, 18.714], [2.921, 3.186, 18.726], [-0.449, 6.471, 18.7], [-1.745, 1.741, 18.637], [0.84, 1.12, 18.65], [-8.438, 8.458, 18.661], [-6.426, 10.477, 18.684]]}}], "notes_on_the_results": {"notes": ["a negative interface energy may mean that the two crystals gain by reacting, or may come from where a free chemical potential was put in its range. The barrier is that of the arrangements found, and another search could give a different one", "the search could add or remove atoms at the chemical potentials given, as if from a reservoir, and the interface energy includes what that gained; had the two crystals been their only source, with pure elements left over, the same cells would give −0.51 J/m², or less if those elements reacted in turn", "the calculated gap is 0.2 to 0.4 eV narrower than the measured one"]}, "run_times": ["structure search with the learned potential PET-MAD, 6 runs (147 to 195 atoms): 649 to 1,305 s each on 16 vCPUs (AMD EPYC).", "r²SCAN relaxation in our DFT code (183 atoms): 462 s on 16 vCPUs (AMD EPYC).", "r²SCAN single point in our DFT code (183 atoms): 819 s on 16 vCPUs (AMD EPYC)."]}